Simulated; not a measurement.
{"formula": "Ba2VO3(PO4)", "space_group": "Cm", "property": "electronic permittivity and Born charges", "method": {"name": "HSE06 perturbation theory, with the ions held, on the structure from r²SCAN", "program": "dft", "known_error": "In our tests of HSE06 on 19 crystals without moments, the electronic permittivity was typically 2% from the measured one, and at worst 35% too low."}, "notes": ["The indices and the reflectance, at normal incidence, hold well below the gap and above the vibrations, and the polarisability is by Clausius and Mossotti's relation. A single permittivity is a mean over directions, and the single index and the reflectance follow from the mean electronic permittivity. The principal indices are listed lowest first, and the birefringence is their spread.", "Tensors have x along a and y in the plane of a and b, and a Born tensor is that of the atom at its site's listed position, with a row for each direction of the field. An element's sites are numbered in the structure's order.", "The structure's stability wasn't tested in HSE06.", "The remaining notes are on the crystal's structure and ground state.", "In our tests on thirteen oxides of pentavalent V, the gap in r²SCAN was from 13% narrower than the measured one to 30% wider, and more often wider."], "caution": "The crystal's structure or ground state is in some doubt; see the notes after the results.", "values": {"electronic_permittivity": 2.88, "refractive_index": 1.7, "principal_refractive_indices": [1.685, 1.696, 1.707], "birefringence": 0.023, "reflectance_below_the_gap": 0.067, "electronic_polarisability_Å3_per_formula_unit": 17.7, "electronic_permittivity_tensor": [[2.9, 0, 0.03], [0, 2.88, 0], [0.03, 0, 2.85]], "born_charges_e": [{"site": "Ba", "mean": 2.82, "tensor": [[2.87, -0.07, 0.14], [-0.3, 2.93, -0.04], [0.2, -0.21, 2.65]]}, {"site": "V", "mean": 3.75, "tensor": [[3.66, 0, 0.14], [0, 3.68, 0], [-0.15, 0, 3.92]]}, {"site": "P", "mean": 3.97, "tensor": [[4.55, 0, -0.3], [0, 3.61, 0], [-0.12, 0, 3.74]]}, {"site": "O1", "mean": -1.88, "tensor": [[-1.48, 0, -1.12], [0, -1.13, 0], [-1.3, 0, -3.03]]}, {"site": "O2", "mean": -2.11, "tensor": [[-4.46, 0, 0.79], [0, -0.84, 0], [0.81, 0, -1.03]]}, {"site": "O3", "mean": -1.87, "tensor": [[-1.81, 0, -0.86], [0, -1.55, 0], [-0.67, 0, -2.25]]}, {"site": "O4", "mean": -1.87, "tensor": [[-1.37, 0.31, 0.26], [0.34, -2.6, -1.31], [0.38, -1.33, -1.65]]}, {"site": "O5", "mean": -1.88, "tensor": [[-1.72, 0.28, 0.28], [0.03, -2.22, -0.74], [0.14, -0.79, -1.69]]}]}, "structure": {"cell": {"a": 7.762, "b": 10.134, "c": 4.956, "beta": 99.31}, "sites": [["Ba", "4b", 0, 0.2009, 0], ["V", "2a", 0.306, 0, 0.5603], ["P", "2a", 0.7226, 0, 0.4216], ["O", "2a", 0.1748, 0, 0.257], ["O", "2a", 0.5332, 0, 0.5114], ["O", "2a", 0.8559, 0, 0.6836], ["O", "4b", 0.2658, 0.1368, 0.7326], ["O", "4b", 0.2342, 0.3746, 0.2533]], "relaxed_in": "r²SCAN", "starting_structure": "a calculated one from the Open Quantum Materials Database"}, "ground_state": {"method": "r²SCAN", "program": "dft", "energy_above_hull_meV_per_atom": 74, "magnetic_order": "none"}, "notes_on_the_results": {"notes": ["The remaining notes are on the crystal's structure and ground state.", "The crystal's relaxation moved far from the starting structure."]}, "run_times": {"this_property": ["HSE06 single point (11 atoms, 12 k-points): 13 s on 16 vCPUs (Intel Xeon).", "HSE06 DFPT permittivity and Born charges with their ground state (11 atoms, 12 k-points, further k-points of its own for the field's response): 17 s on 16 vCPUs (AMD EPYC).", "Together these used 8.0 vCPU-minutes."]}}